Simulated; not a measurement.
{"material": "amorphous Ge₃₄As₃₀Se₃₆", "family": "selector and phase-change alloys", "design": {"base": "Se", "second": "As", "second_percent": 30, "third": "Ge", "third_percent": 34, "fourth": null, "fourth_percent": 0}, "nominal_atomic_percent": {"As": 30.0, "Ge": 34.0, "Se": 36.0}, "method": "A learned potential (a NEP) cooled 6 melts of about 100 atoms (starting temperature 1200 K) at 0.7 K/ps, under 0.3 GPa, and another, PET-MAD, annealed them. r²SCAN+rVV10 then relaxed each glass's atoms and volume at 0 K. The melts were cooled under a load, which was chosen to bring six trial glasses near their measured densities. So fast a quench leaves more disorder than a real glass has, and the composition may really crystallise or unmix. VASP then calculated the cells in r²SCAN+rVV10 at one k-point, without spin. A cell counts as relaxed if no force is over 0.15 eV/Å. A learned potential proposes how the ions follow a strain or a field, and directions in which it slides are pinned. That can leave one cell's modulus a fifth too high. The moduli are Voigt's averages, an upper bound. Neighbours are counted within 0.4 Å of the sum of their covalent radii but not across four-membered rings, and their means are over the atoms. The mean bond length averages each kind of bond's median. The formation energy is from the elements' crystals and molecules, whose runs had their own cutoff and k-meshes, with no correction. The electrons' responses are plain r²SCAN's. The spectrum is of independent electrons on a finer mesh, with the empty bands raised by HSE06's shift. Tauc's line is fitted where α is 100,000 to 400,000 per cm. The index is at 1550 nm, from that spectrum alone. The index leaves out the defects' absorption, below the Tauc gap or under 0.25 eV in r²SCAN. A nearly gapless cell's index can be a fifth from the others'.", "check_against_measurements": {"summary": "Against measurements on chalcogenide films and glasses, this method's mean error, and its root-mean-square error in a change, were: density 3% low and 4% (32 cases, and 1 with no value); Young's modulus 14% low and 20% (32 cases); index 7% high and 11% (18 cases); dielectric constant κ 4% high and 24% (8 cases, and 2 with no value); Tauc gap 22% low and 29% (27 cases). Over amorphous materials of all sorts, they were 1% high and 2% for 50 bond lengths, and 1% high and 13% for 53 coordination numbers. Between like materials the Tauc gap did no better than predicting no change. There were too few cases to judge dielectric constant κ. No formation energy or thermal conductivity was compared.", "properties": {"density": {"bar": "met", "least_change_taken_as_resolved": "10%"}, "Young's modulus": {"bar": "missed, with an error in a change of 20%, against a bar of 13% and 44% for predicting no change", "least_change_taken_as_resolved": "22%"}, "refractive index": {"bar": "missed, with an error in a change of 11%, against a bar of 3.5% and 22% for predicting no change", "least_change_taken_as_resolved": "13%"}, "mean bond length": {"bar": "missed, with an error in a change of 2.7% among films, against a bar of 2% and 22% for predicting no change", "least_change_taken_as_resolved": "4%"}, "mean coordination number": {"bar": "missed, with an error in a change of 13% (15% among films), against a bar of 10% and 69% for predicting no change", "least_change_taken_as_resolved": "17%"}}, "failed": {"Tauc gap, between like materials": "an error in a change of 29%, against a bar of 9% and 24% for predicting no change"}}, "remarks": ["Tauc's line is fitted to the cells' mean r²SCAN spectrum of independent electrons, raised by that much, where α is 100,000 to 400,000 cm⁻¹."], "density_g_per_cm3": {"mean": 4.71, "standard_error": 0.012, "cells": 6}, "youngs_modulus_gpa": {"mean": 27.938, "standard_error": 0.84, "cells": 6}, "refractive_index": {"mean": 3.504, "standard_error": 0.066, "cells": 4}, "static_dielectric_constant": {"mean": 15.7, "standard_error": 0.783, "cells": 4}, "tauc_gap_ev": {"mean": 0.947, "standard_error": 0.054, "cells": 4}, "mean_coordination": {"mean": 2.99, "standard_error": 0.007, "cells": 6}, "mean_bond_length_angstrom": {"mean": 2.454, "standard_error": 0.003, "cells": 6}, "formation_energy_ev_per_atom": {"mean": -0.049, "standard_error": 0.002, "cells": 6}, "reuss_lower_bound_on_youngs_modulus_gpa": 24.535, "neighbours": {"As": {"As": {"number": 1.578, "median_distance_angstrom": 2.501}, "Ge": {"number": 1.267, "median_distance_angstrom": 2.487}, "Se": {"number": 0.25, "median_distance_angstrom": 2.41}}, "Ge": {"As": {"number": 1.118, "median_distance_angstrom": 2.487}, "Ge": {"number": 0.578, "median_distance_angstrom": 2.541}, "Se": {"number": 2.074, "median_distance_angstrom": 2.412}}, "Se": {"As": {"number": 0.208, "median_distance_angstrom": 2.41}, "Ge": {"number": 1.958, "median_distance_angstrom": 2.412}}}, "spectrum": {"note": "Near and below the gap it includes the defect states that so fast a quench leaves.", "photon_energy_ev": [0.4, 0.9, 1.4, 1.9, 2.4, 2.9, 3.4, 3.9], "epsilon_2": [0.0, 1.557, 3.323, 5.48, 7.675, 9.488, 10.66, 11.846]}, "notes_on_the_results": {"remarks": ["HSE06's highest filled and lowest empty levels at Γ, which may be a defect's, lie 0.83, 0.81, 0.77, 0.84 eV apart in the cells. It puts the six levels on each side of the gap 0.38 eV further apart, on average, than r²SCAN does.", "The cells' own indices are 3.652, 3.540, 3.484, 3.332, and those cells' mean density is 4.704 g/cm³."]}, "run_times": ["melt and quench on a learned NEP in LAMMPS, and an anneal on PET-MAD-S 1.6, 6 runs (100 atoms): 1,169 to 1,237 s each on 4 vCPUs (AMD EPYC).", "r²SCAN+rVV10 relaxation in VASP, 6 runs (100 atoms): 364 to 1,010 s each on 16 vCPUs (AMD EPYC).", "r²SCAN response to a field in VASP, 4 runs (100 atoms): 1,515 to 2,837 s each on 16 vCPUs (AMD EPYC, Intel Xeon).", "r²SCAN+rVV10 force constants in VASP, 4 runs (100 atoms): 293 to 805 s each on 16 vCPUs (AMD EPYC, Intel Xeon).", "r²SCAN+rVV10 elastic constants in VASP, 6 runs (100 atoms): 921 to 1,264 s each on 16 vCPUs (AMD EPYC).", "HSE06 levels in VASP, 4 runs (100 atoms): 172 to 192 s each on 16 vCPUs (AMD EPYC, Intel Xeon).", "r²SCAN optical spectrum in VASP, 4 runs (100 atoms): 429 to 791 s each on 16 vCPUs (AMD EPYC, Intel Xeon)."]}